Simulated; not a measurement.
{"formula": "C9H10ClNO5S", "space_group": "P-1", "property": "effective masses", "method": {"name": "r²SCAN+rVV10 without spin–orbit coupling or phonons, as the bare bands' conductivity masses, averaged over each edge's carriers at 300 K", "program": "The DFT code and BoltzTraP2 26.3.1"}, "notes": ["A carrier's mass is the harmonic mean over directions.", "The distance to the next band is the least at one k-point, among the states within 0.1 eV of the edge.", "A density-of-states mass gives the effective density of states at 300 K, and can lie under the conductivity mass where a band isn't parabolic.", "Values are capped at 50 mₑ. A heavier mass is only rough, and the interpolation's noise can make it far too light.", "Coordinates of k are in the reciprocal axes of the conventional cell."], "caution": "The crystal's structure or ground state is in some doubt; see the notes after the results.", "values": {"electron_mass_mₑ": 6.9, "electron_masses_by_direction_mₑ": {"at 5° from a": 2.8, "at 11° from b": 18, "at 3° from the normal to the ab plane": 35}, "electron_density_of_states_mass_mₑ": 5.7, "effective_density_of_conduction_states_at_300_K_per_cm3": 3.5e+20, "conduction_bottom_at": "zone-boundary point k = (0.5, 0, 0.5)", "distance_to_the_next_conduction_band_eV": 0.02, "hole_mass_mₑ": 7.9, "hole_masses_by_direction_mₑ": {"at 9° from [110]": 4.8, "at 26° from [1−10]": 6.3, "normal to the ab plane": "over 50"}, "hole_density_of_states_mass_mₑ": 6.1, "effective_density_of_valence_states_at_300_K_per_cm3": 3.8e+20, "valence_top_at": "zone-boundary point k = (0.5, 0, 0.5)", "distance_to_the_next_valence_band_eV": 0.02}, "structure": {"cell": {"a": 5.39, "b": 10.299, "c": 10.427, "alpha": 74.06, "beta": 80.21, "gamma": 83.88}, "sites": [["C", "2i", 0.0839, 0.3584, 0.399], ["C", "2i", 0.0969, 0.8734, 0.4171], ["C", "2i", 0.1004, 0.1855, 0.6107], ["C", "2i", 0.1106, 0.7073, 0.6265], ["C", "2i", 0.185, 0.4861, 0.3058], ["C", "2i", 0.1863, 0.302, 0.5184], ["C", "2i", 0.204, 0.8225, 0.5339], ["C", "2i", 0.2605, 0.8459, 0.0045], ["C", "2i", 0.3314, 0.3284, 0.9976], ["H", "2i", 0.1575, 0.9264, 0.0447], ["H", "2i", 0.183, 0.144, 0.702], ["H", "2i", 0.1593, 0.372, 0.9566], ["H", "2i", 0.1635, 0.7523, 0.0406], ["H", "2i", 0.2919, 0.2929, 0.1071], ["H", "2i", 0.2953, 0.8783, 0.8946], ["H", "2i", 0.3352, 0.3525, 0.539], ["H", "2i", 0.3567, 0.8715, 0.5527], ["H", "2i", 0.3831, 0.6334, 0.297], ["H", "2i", 0.4775, 0.4009, 0.9653], ["O", "2i", 0.0973, 0.0425, 0.2189], ["O", "2i", 0.1518, 0.5276, 0.1882], ["O", "2i", 0.3157, 0.5479, 0.3647], ["O", "2i", 0.3858, 0.0386, 0.341], ["O", "2i", 0.5, 0.7665, 0.2178], ["N", "2i", 0.2008, 0.9932, 0.319], ["S", "2i", 0.4415, 0.184, 0.9351], ["Cl", "2i", 0.253, 0.6506, 0.7698]], "relaxed_in": "r²SCAN+rVV10", "starting_structure": "a measured one from the Crystallography Open Database"}, "ground_state": {"method": "r²SCAN+rVV10", "program": "dft", "energy_above_hull_meV_per_atom": 357, "magnetic_order": "none"}, "notes_on_the_results": {"notes": ["Holes, whose edge lies at the zone-boundary point k = (0.5, 0, 0.5): 4.80 mₑ at 9° from [110], 6.33 at 26° from [1−10] and 86 normal to the ab plane, with a harmonic mean of 7.94. Their density-of-states mass, with all bands and valleys, is 6.12 mₑ. At the edge's own wavevector, the next band lies 0.17 eV lower. Among the states within 0.1 eV of the edge, that vertical distance falls to about 0.02 eV.", "The remaining notes are on the crystal's structure and ground state.", "In our tests on crystals of molecules, so narrow a gap in r²SCAN+rVV10 was typically 25 to 40% narrower than HSE06's, which may itself be too narrow."], "on_the_method": {"known_error": "We have no test on crystals of molecules or on bands as narrow as its electrons' and holes', whose masses depend strongly on the functional, and whose real carriers often hop as small polarons."}}, "run_times": {"this_property": ["r²SCAN+rVV10 single point with band energies, 4 runs (54 atoms, 24 k-points): from 20 s (bands at 58 k-points) to 75 s (bands at 320 k-points) on 16 vCPUs (Intel Xeon), summing to 3.5 min.", "BoltzTraP2, band interpolation and Boltzmann transport (54 atoms, 4 bands, 259 irreducible k-points): 2 s on 4 vCPUs (AMD EPYC).", "Together these used 57 vCPU-minutes."]}}